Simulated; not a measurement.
{"material": "amorphous SiO₂/largely crystalline HfO₂ with an oxide layer of 75% Sr and 25% Li", "family": "dipole layers between amorphous silica and largely crystalline hafnia", "design": {"dopant": "Sr", "codopant": "Li", "share": 25}, "added_cations_1e14_per_cm2": {"Li": 1.81, "Sr": 5.44}, "method": "Learned potentials made this structure. NEP89 quenched the two films, and PET-MAD relaxed them, and then, with every mass set to 25 u, melted the middle of the stack at 5000 K, held it at 3200 K for 4.5 ps, cooled it to 1400 K in 9 ps and then to 100 K, and relaxed it. r²SCAN at 500 eV (PAW, Γ point, dipole correction) then relaxed it for up to 12 steps, towards 0.12 eV/Å. Atoms tagged 0 stayed where the potentials put them, and those tagged 2 moved as one body. The undoped stacks' and crystalline oxides' values were calculated beforehand in the DFT code, with the same PAW files. A threshold shift is the vacuum step of a blank, which is the same stack with a layer of HfO₂, less this stack's.", "check_against_measurements": "This method missed its check: for six elements, differences between mean shifts were 0.32 V off, where 0.25 was allowed and predicting no change gives 0.44. That supports a large change's direction, and not its size. The other quantities are unchecked. No measured shift was compared for Li. Measured with Sr alone, in other stacks: the most negative of five caps of unknown dose (Kirsch et al., Applied Physics Letters, 2008), whose shifts were 0.25 to 0.6 V in size (Sivasubramani et al., VLSI Symposium 2007).", "limits": "There is no silicon channel, gate metal or fixed charge, and the layer was put at the interface by hand. The potentials have no explicit long-range electrostatics. PET-MAD's energies favour large dipoles more than r²SCAN's do, so it probably exaggerates differences between layers. The slab's free faces can set its gap. The melt's height is fixed by an assumed volume for each oxide, which the added thickness mostly repeats.", "note": "This is one small glass. Its step scatters from glass to glass by 0.6 to 1.2 V, depending on the layer, so only the mean of many is a prediction. A state's shares are as the DFT code divides it among the atoms, and another division would give other shares.", "zero_of_the_shifts": "The blank only adds HfO₂ to HfO₂, which should shift nothing, yet its vacuum step lies 0.26 ± 0.05 V from that of the stack with no layer, for an unknown cause. So the zero of these shifts is unsure by about that much, and those from the blank were mostly more negative than the measured ones.", "threshold_shift_of_all_cells_V": {"mean": -1.219, "standard_error": 0.075, "cells": 128, "mean_from_the_stack_with_no_layer": -0.954}, "r2SCAN": {"vacuum_step_hafnia_less_silica_eV": 0.756, "slab_gap_eV": 3.542, "highest_filled_state_shares": {"O": 0.94, "Si": 0.0, "Hf": 0.04, "Sr": 0.01, "Li": 0.01}, "lowest_empty_state_shares": {"O": 0.68, "Si": 0.3, "Hf": 0.0, "Sr": 0.01, "Li": 0.0}, "threshold_shift_V": -2.256, "largest_force_left_eV_per_angstrom": 0.078, "dopants": {"Li": {"effective_coordination_number": 3.33, "oxygen_bond_angstrom": 1.936, "share_of_its_oxygens_on_Si": 0.14, "share_of_its_oxygens_on_Hf": 1.0}, "Sr": {"effective_coordination_number": 5.32, "oxygen_bond_angstrom": 2.543, "share_of_its_oxygens_on_Si": 0.53, "share_of_its_oxygens_on_Hf": 0.67}}, "Si_O_Si_bridges": 41, "oxygens_on_one_Si": 14, "O_O_bonds": 0}, "structure_from_the_learned_potentials": {"cell_angstrom": [10.5, 10.5, 29.0], "elements": "O Si O O O O Si O O O Si O O O Si O O Si O Si O Si O O O Si O Si Si O Si Si O O O O Si O O O O O Si O O O O O Si Si Si Si O O O O O O O O Si O O Si Si Si O O Si O Si O O Hf O Hf Hf Hf Hf O Hf O Hf Hf O O Hf O Hf O Hf O Hf O O Hf O O O Hf O Hf O O O O O O O O O O Hf O O O O O O O O O O O Hf Hf Hf O Hf O O Hf O O O O Hf O Hf O Hf O O O O O O O Sr O Sr Sr Sr Li Sr O O Sr Li", "tags": "010100001001101001000101011101000010001111011110110101011011111010010011112211221221121212112222111112212221122121222111122212211112121112222121111111111111111", "positions_angstrom": [[2.121, 7.28, 5.366], [6.943, 9.8, 9.479], [10.264, 1.556, 8.101], [5.156, 1.933, 11.837], [2.691, 8.242, 7.855], [8.355, 8.876, 6.92], [4.831, 10.38, 6.249], [0.05, 10.174, 6.14], [7.534, 0.751, 8.939], [6.27, 8.581, 8.488], [0.687, 0.964, 6.877], [1.615, 7.203, 9.971], [1.256, 2.636, 10.182], [10.127, 7.461, 5.737], [0.988, 7.793, 11.4], [0.096, 8.623, 8.153], [5.405, 4.219, 6.516], [5.402, 5.483, 10.379], [1.073, 3.748, 7.706], [0.381, 2.865, 8.86], [3.674, 9.359, 5.671], [0.44, 5.451, 12.934], [3.021, 3.514, 5.842], [8.908, 9.728, 12.698], [0.8, 4.905, 5.382], [6.44, 2.935, 11.814], [6.905, 3.388, 13.27], [3.614, 0.7, 18.556], [0.868, 6.426, 5.949], [6.176, 4.152, 10.809], [1.425, 3.586, 6.13], [3.498, 0.993, 8.472], [4.831, 1.484, 5.775], [4.603, 10.494, 7.842], [0.221, 9.075, 10.872], [6.742, 6.724, 6.758], [9.913, 8.779, 6.69], [4.023, 2.496, 8.074], [3.472, 0.752, 10.057], [2.666, 3.224, 12.212], [7.626, 2.102, 11.154], [8.139, 9.091, 10.301], [6.857, 8.356, 7.002], [3.82, 5.356, 10.927], [2.282, 8.181, 12.217], [10.29, 5.565, 14.376], [3.835, 5.906, 16.072], [1.055, 6.288, 7.568], [3.301, 4.721, 12.351], [7.115, 3.062, 14.853], [1.317, 7.613, 8.458], [9.341, 9.828, 11.187], [0.813, 2.128, 5.727], [6.107, 3.953, 15.733], [2.126, 0.716, 7.62], [3.992, 10.075, 12.345], [0.791, 1.636, 12.893], [6.137, 9.443, 6.006], [9.301, 3.163, 9.422], [10.454, 6.734, 12.038], [4.588, 0.551, 11.267], [0.15, 4.085, 12.103], [4.506, 4.562, 13.372], [5.452, 5.758, 7.129], [8.531, 1.763, 9.87], [3.242, 7.932, 6.338], [4.287, 6.706, 6.522], [5.732, 10.108, 10.525], [4.372, 2.923, 6.531], [5.309, 5.519, 8.735], [1.118, 2.777, 11.838], [2.081, 5.579, 13.012], [0.73, 1.21, 16.025], [5.907, 6.745, 19.735], [2.609, 3.387, 21.613], [4.36, 4.802, 22.099], [5.336, 5.711, 14.803], [9.596, 8.89, 19.5], [4.359, 10.049, 22.113], [6.114, 5.914, 21.819], [6.374, 0.371, 19.204], [9.608, 3.384, 21.617], [0.859, 4.799, 22.099], [1.879, 6.345, 16.172], [4.724, 5.16, 19.962], [2.609, 0.662, 21.817], [9.759, 5.81, 19.048], [4.358, 8.675, 23.584], [3.333, 8.777, 13.914], [7.856, 3.426, 23.572], [10.044, 4.373, 16.042], [9.216, 4.029, 17.876], [9.61, 2.133, 23.201], [2.609, 8.636, 21.629], [4.356, 3.43, 23.57], [0.86, 10.047, 22.113], [2.749, 9.881, 18.049], [6.537, 9.692, 17.643], [0.942, 9.829, 19.956], [2.36, 8.287, 19.442], [3.99, 10.3, 15.111], [7.861, 4.799, 22.102], [0.859, 6.234, 23.63], [8.34, 7.337, 19.158], [4.36, 0.99, 23.629], [6.107, 3.389, 21.615], [6.107, 8.637, 21.629], [7.295, 2.099, 19.093], [8.022, 4.82, 19.991], [0.86, 0.989, 23.631], [0.862, 3.428, 23.57], [7.144, 6.379, 14.754], [2.61, 7.38, 23.208], [0.488, 4.48, 19.926], [7.865, 6.233, 23.633], [9.609, 0.656, 21.821], [6.112, 0.662, 21.819], [0.491, 7.328, 19.635], [4.424, 0.219, 19.913], [4.905, 1.212, 17.672], [4.351, 7.908, 19.522], [9.611, 5.912, 21.815], [9.608, 8.633, 21.628], [4.36, 6.235, 23.628], [9.059, 2.963, 19.588], [7.858, 10.047, 22.115], [6.11, 2.137, 23.2], [8.716, 3.168, 15.107], [0.844, 0.49, 17.819], [7.942, 9.996, 20.041], [4.741, 7.471, 13.793], [2.61, 2.138, 23.198], [1.95, 7.954, 15.058], [2.608, 5.914, 21.814], [10.258, 1.611, 18.968], [2.376, 7.051, 17.899], [5.832, 10.464, 15.886], [7.86, 0.988, 23.634], [9.611, 7.38, 23.208], [0.86, 8.675, 23.584], [6.111, 7.382, 23.21], [6.088, 6.34, 17.852], [7.855, 8.674, 23.586], [1.48, 4.218, 15.97], [2.478, 1.819, 18.578], [9.968, 9.5, 17.645], [9.625, 0.779, 10.535], [5.958, 6.847, 10.956], [7.168, 7.945, 12.931], [7.0, 9.272, 14.981], [4.022, 8.142, 10.433], [7.88, 7.705, 16.64], [5.802, 3.867, 18.202], [4.251, 6.881, 17.63], [9.435, 0.781, 14.415], [6.81, 1.502, 15.128], [10.28, 6.177, 17.03], [2.516, 2.144, 14.781], [1.939, 3.179, 19.763]]}, "structure_after_r2SCAN": {"cell_angstrom": [10.5, 10.5, 29.0], "elements": "O Si O O O O Si O O O Si O O O Si O O Si O Si O Si O O O Si O Si Si O Si Si O O O O Si O O O O O Si O O O O O Si Si Si Si O O O O O O O O Si O O Si Si Si O O Si O Si O O Hf O Hf Hf Hf Hf O Hf O Hf Hf O O Hf O Hf O Hf O Hf O O Hf O O O Hf O Hf O O O O O O O O O O Hf O O O O O O O O O O O Hf Hf Hf O Hf O O Hf O O O O Hf O Hf O Hf O O O O O O O Sr O Sr Sr Sr Li Sr O O Sr Li", "tags": "010100001001101001000101011101000010001111011110110101011011111010010011112211221221121212112222111112212221122121222111122212211112121112222121111111111111111", "positions_angstrom": [[2.121, 7.28, 5.366], [6.972, 9.813, 9.454], [10.264, 1.556, 8.101], [5.133, 1.973, 11.821], [2.691, 8.242, 7.855], [8.355, 8.876, 6.92], [4.831, 10.38, 6.249], [0.05, 10.174, 6.14], [7.581, 0.732, 8.847], [6.27, 8.581, 8.488], [0.687, 0.964, 6.877], [1.628, 7.233, 9.971], [1.263, 2.643, 10.171], [10.127, 7.461, 5.737], [1.011, 7.836, 11.402], [0.096, 8.623, 8.153], [5.405, 4.219, 6.516], [5.395, 5.53, 10.381], [1.073, 3.748, 7.706], [0.381, 2.865, 8.86], [3.674, 9.359, 5.671], [0.463, 5.474, 12.91], [3.021, 3.514, 5.842], [8.934, 9.745, 12.691], [0.8, 4.905, 5.382], [6.436, 2.956, 11.781], [6.974, 3.346, 13.226], [3.736, 0.715, 18.499], [0.868, 6.426, 5.949], [6.184, 4.219, 10.833], [1.425, 3.586, 6.13], [3.498, 0.993, 8.472], [4.831, 1.484, 5.775], [4.603, 10.494, 7.842], [0.248, 9.12, 10.865], [6.742, 6.724, 6.758], [9.913, 8.779, 6.69], [4.023, 2.496, 8.074], [3.474, 0.74, 10.053], [2.691, 3.261, 12.184], [7.545, 2.101, 11.025], [8.165, 9.113, 10.282], [6.857, 8.356, 7.002], [3.815, 5.404, 10.913], [2.308, 8.218, 12.214], [10.288, 5.597, 14.336], [3.906, 5.831, 16.084], [1.055, 6.288, 7.568], [3.323, 4.753, 12.344], [7.188, 3.037, 14.812], [1.317, 7.613, 8.458], [9.358, 9.859, 11.182], [0.813, 2.128, 5.727], [6.158, 3.917, 15.675], [2.126, 0.716, 7.62], [4.064, 10.056, 12.317], [0.831, 1.643, 12.877], [6.137, 9.443, 6.006], [9.299, 3.176, 9.384], [10.482, 6.757, 12.009], [4.616, 0.572, 11.253], [0.182, 4.109, 12.075], [4.558, 4.603, 13.33], [5.452, 5.758, 7.129], [8.528, 1.769, 9.81], [3.242, 7.932, 6.338], [4.287, 6.706, 6.522], [5.764, 10.172, 10.476], [4.372, 2.923, 6.531], [5.309, 5.519, 8.735], [1.144, 2.794, 11.836], [2.104, 5.605, 13.01], [0.846, 1.178, 15.979], [6.052, 6.772, 19.684], [2.735, 3.427, 21.56], [4.486, 4.841, 22.046], [5.402, 5.701, 14.81], [9.709, 8.91, 19.456], [4.485, 10.088, 22.06], [6.24, 5.953, 21.766], [6.501, 0.39, 19.171], [9.734, 3.423, 21.564], [0.985, 4.838, 22.046], [1.961, 6.346, 16.166], [4.857, 5.197, 19.898], [2.735, 0.701, 21.764], [9.871, 5.836, 19.018], [4.484, 8.714, 23.531], [3.399, 8.78, 13.918], [7.981, 3.466, 23.519], [10.098, 4.404, 16.005], [9.302, 4.063, 17.834], [9.736, 2.172, 23.148], [2.735, 8.675, 21.576], [4.482, 3.469, 23.517], [0.986, 10.087, 22.06], [2.878, 9.891, 18.001], [6.671, 9.708, 17.61], [1.058, 9.868, 19.882], [2.487, 8.312, 19.411], [4.074, 10.296, 15.082], [7.987, 4.839, 22.049], [0.985, 6.273, 23.577], [8.439, 7.37, 19.118], [4.486, 1.03, 23.576], [6.232, 3.429, 21.562], [6.233, 8.676, 21.576], [7.419, 2.114, 19.043], [8.141, 4.85, 19.942], [0.986, 1.029, 23.578], [0.988, 3.467, 23.517], [7.211, 6.364, 14.723], [2.736, 7.42, 23.155], [0.6, 4.504, 19.862], [7.991, 6.273, 23.58], [9.735, 0.696, 21.768], [6.238, 0.701, 21.766], [0.604, 7.356, 19.601], [4.541, 0.247, 19.859], [5.02, 1.228, 17.602], [4.481, 7.919, 19.459], [9.737, 5.951, 21.762], [9.734, 8.672, 21.575], [4.485, 6.274, 23.575], [9.175, 2.988, 19.547], [7.984, 10.086, 22.062], [6.236, 2.177, 23.147], [8.782, 3.168, 15.078], [0.96, 0.491, 17.792], [8.078, 10.041, 19.991], [4.791, 7.469, 13.808], [2.736, 2.177, 23.145], [2.019, 7.942, 15.035], [2.734, 5.953, 21.761], [10.384, 1.67, 18.882], [2.469, 7.075, 17.867], [5.916, 10.456, 15.874], [7.986, 1.028, 23.581], [9.737, 7.419, 23.155], [0.986, 8.714, 23.531], [6.237, 7.422, 23.157], [6.209, 6.347, 17.793], [7.981, 8.713, 23.533], [1.525, 4.222, 15.9], [2.602, 1.836, 18.518], [10.055, 9.532, 17.591], [9.61, 0.814, 10.532], [5.946, 6.909, 10.926], [7.207, 7.944, 12.93], [7.079, 9.272, 14.95], [4.025, 8.206, 10.421], [7.993, 7.72, 16.607], [5.919, 3.876, 18.178], [4.324, 6.786, 17.661], [9.484, 0.728, 14.483], [6.908, 1.475, 15.091], [10.389, 6.205, 16.986], [2.597, 2.157, 14.788], [2.048, 3.193, 19.719]]}, "run_times": ["melt and quench of 2 cells with the learned potential PET-MAD, 64 runs (159 atoms): 2,457 to 6,247 s each on 4 vCPUs (AMD EPYC, Intel Xeon).", "r²SCAN relaxation, 128 runs (159 atoms): 148 to 805 s each on 16 vCPUs (AMD EPYC, Intel Xeon).", "HSE06 single point, 4 runs (159 atoms): 485 to 818 s each on 16 vCPUs (AMD EPYC, Intel Xeon)."]}